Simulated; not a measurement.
{"formula": "K3Nb3O6(BO3)2", "space_group": "P-62m", "property": "elastic stiffness", "method": {"name": "r²SCAN, from the stresses under small strains with the atoms relaxed, at 0 K", "program": "dft", "known_error": "In our tests of r²SCAN on semiconductors and insulators without moments, the bulk modulus was typically 6% from the measured one (167 crystals), and the shear modulus 4%, mostly too high (57)."}, "notes": ["The remaining notes are on the crystal's structure and ground state.", "A measured crystal that otherwise matches it is reported with a distortion to a lower symmetry, which the calculated one lacks.", "The gap in r²SCAN is typically 20 to 30% too narrow, by our tests."], "caution": "Some of these results are doubtful; see the notes after them.", "structure": {"cell": {"a": 8.826, "c": 3.9}, "sites": [["K", "3f", 0.4048, 0, 0], ["Nb", "3g", 0.7539, 0, 0.5], ["B", "2d", "1/3", "2/3", 0.5], ["O", "3f", 0.736, 0, 0], ["O", "3g", 0.1786, 0, 0.5], ["O", "6k", 0.1891, 0.6861, 0.5]], "relaxed_in": "r²SCAN", "starting_structure": "a calculated one from the Materials Project"}, "values": {"bulk_modulus_GPa": null, "shear_modulus_GPa": null, "young_modulus_GPa": null, "poisson_ratio": null, "elastically_stable": null, "elastic_constants_GPa": null, "density_g_per_cm3": 3.85}, "ground_state": {"method": "r²SCAN", "program": "dft", "energy_above_hull_meV_per_atom": 0, "magnetic_order": "none"}, "notes_on_the_results": {"notes": ["Two cells with opposite strains lie on average 0.59 meV per atom lower than they would if their stress were linear in the strain, so the stresses give no reliable elastic constants. That happens where the structure is a shallow saddle at 0 K, so that a small strain of either sign tips its atoms off their places.", "A linear fit to the stresses all the same gives, in GPa, C₁₁ = 303, C₁₂ = 116, C₁₃ = 66.3, C₃₃ = 309, C₄₄ = 17.2 (atoms relaxed under strains of about 1%, x along a and y in the plane of a and b). Hill's mean of those gives a bulk modulus of 157 GPa and a shear modulus of 52.2 GPa. These numbers may be far off, and don't count as results."]}, "run_times": {"this_property": ["r²SCAN relaxation in a fixed cell for the elastic constants, 5 runs (20 atoms, 128 k-points): from 11 s (2 steps) to 54 s (10 steps) on 16 vCPUs (AMD EPYC), summing to 2.4 min."]}}